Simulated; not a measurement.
{"property": "core-level binding energies and their shifts (XPS)", "molecule": "InMe2(dmp)", "molecule_name": "(3-dimethylaminopropyl)dimethylindium", "structure_from": "One conformer of a single free molecule, which r²SCAN+rVV10 in our DFT code relaxed from the learned potential OrbMol's. Some such vapours are largely dimers, and some of these compounds may never have been made.", "series": ["Core levels of compounds of In, as free molecules, changing the ligands"], "definition": "A binding energy is the energy that takes one electron out of that atom's core shell, with the other electrons relaxed and the nuclei held, as in the main line of an X-ray photoelectron spectrum (XPS). It counts from the vacuum level. A shift is this line less the other, so that a positive one is a higher binding energy. Its initial-state part is the change in the depth of the shell's Kohn–Sham level without a hole, and its final-state part is the rest, which is negative where the hole is better screened. Satellites, multiplets and vibrations are left out.", "method": "Plane-wave PAW DFT in VASP 6.6.1, in r²SCAN, HSE06, RPBE and PBEsol, all on that one structure, with a cutoff of 450 eV, real-space projectors, Gaussian smearing of 0.05 eV and a cube 17 Å wide, with the Coulomb kernel cut off. The PAW files are In_d, C, H and N_GW. Each energy is the difference of two self-consistent total energies, with and without the hole (ΔSCF). The hole is spherical and has no spin, and the rest of the core is frozen. The runs have no spin. The electron leaves the molecule. With a hole the bands' fillings are held, with few or no empty bands, so VASP's warnings of too few bands and of their order are expected. The energy is minimised until a step gains under 3 meV, or for at most 40 steps (twice, if those still gain over 30), in PBEsol from the ground state's orbitals, and then in each other functional from the last one's. That aims at the state which grows out of the ground state, though where the hole pulls an empty level down, electrons can drift into it. Charges are Bader's, from critic2, and count the hole's own. They're only a rough guide to a shift, since a hole makes its atom's basin swell, and the border between two atoms of one element moves easily.", "scale": "The calculation gives only differences, so each functional is made to match one measured line of each element, which no shift depends on: In 3d5/2 at 443.9 eV from the Fermi level in indium (as given by the X-Ray Data Booklet), with HSE06 made to match r²SCAN on InMe3 gas instead; C 1s at 290.84 eV in CH4 gas (as given by Wang and Chong, 2025); N 1s at 405.52 eV in NH3 gas (as given by Jana and Herbert, 2023). ", "known_errors": "Our lab check was on free molecules. r²SCAN missed 90 measured shifts between two gases or two atoms of one by 0.14 eV on average, or 7% of their mean size (HSE06 by 0.16 eV, RPBE by 0.21 eV and PBEsol by 0.17 eV), and by 0.8 at most, and had the right sign in 86 of the 86 of 0.2 eV or more. That met our own marks. It didn't cover all of this molecule's elements. The scale of In is set in a metallic crystal, and carries over to other materials less well. On such scales r²SCAN's binding energies of gases were off from measurements by -0.1 to +0.1 eV for Sn, -1.2 to -0.3 eV for Ti, -1.1 to -0.3 eV for Cr, +0.3 to +0.4 eV for Fe and +0.2 to +0.9 eV for Co (at most 0.3%), and no other element was tested. A distance between such a line and another element's has that error too, and shifts between like compounds should be surer. On the molecules by which we chose the PAW files, r²SCAN's shifts differed on average from those of all-electron PySCF, whose whole core relaxes, by 0.04 eV for In (2%; 3 molecules; 0.08 eV in the final-state part alone), 0.05 eV for C (1%; 10 molecules; 0.03 eV in the final-state part alone) and 0.04 eV for N (1%; 8 molecules; 0.02 eV in the final-state part alone). A line also depends on its structure: bonds 0.02 Å shorter moved one molecule's Hf 4f by 0.22 eV.", "lines": [{"line": "In 3d5/2", "atom": "In1", "which_is": "In bonded to 3 C and N", "atoms_like_it_with_itself": 1, "bond_lengths_ang": {"C": [2.18, 2.18, 2.2], "N": [2.41]}, "binding_energy_eV": {"r²SCAN": 449.16, "HSE06": 449.16, "RPBE": 449.08, "PBEsol": 449.16}, "shifts": [{"from": "free InMe3's In bonded to 3 C", "eV": {"r²SCAN": -1.33, "HSE06": -1.33, "RPBE": -1.32, "PBEsol": -1.35}, "initial-state_part_in_r²SCAN_eV": -0.98, "final-state_part_in_r²SCAN_eV": -0.35}], "in_r²SCAN": {"bader_charge_without_and_with_the_hole_e": [1.22, 1.56]}}, {"line": "C 1s", "atom": "C2", "which_is": "C bonded to 3 H and In", "atoms_like_it_with_itself": 2, "bond_lengths_ang": {"H": [1.09, 1.09, 1.09], "In": [2.18]}, "binding_energy_eV": {"r²SCAN": 288.73, "HSE06": 288.76, "RPBE": 288.7, "PBEsol": 288.84}, "shifts": [{"from": "free CH4's C bonded to 4 H", "eV": {"r²SCAN": -2.11, "HSE06": -2.08, "RPBE": -2.14, "PBEsol": -2.0}, "initial-state_part_in_r²SCAN_eV": -0.65, "final-state_part_in_r²SCAN_eV": -1.46}], "in_r²SCAN": {"bader_charge_without_and_with_the_hole_e": [-0.42, -1.17]}}, {"line": "C 1s", "atom": "C3", "which_is": "C bonded to 2 H, C and In", "atoms_like_it_with_itself": 1, "bond_lengths_ang": {"H": [1.09, 1.09], "C": [1.53], "In": [2.2]}, "binding_energy_eV": {"r²SCAN": 288.79, "HSE06": 288.83, "RPBE": 288.77, "PBEsol": 288.95}, "shifts": [{"from": "free CH4's C bonded to 4 H", "eV": {"r²SCAN": -2.05, "HSE06": -2.01, "RPBE": -2.07, "PBEsol": -1.89}, "initial-state_part_in_r²SCAN_eV": -0.41, "final-state_part_in_r²SCAN_eV": -1.64}], "in_r²SCAN": {"bader_charge_without_and_with_the_hole_e": [-0.3, -1.1]}}, {"line": "C 1s", "atom": "C4", "which_is": "C bonded to 2 H and 2 C", "atoms_like_it_with_itself": 1, "bond_lengths_ang": {"H": [1.09, 1.1], "C": [1.53, 1.53]}, "binding_energy_eV": {"r²SCAN": 290.36, "HSE06": 290.38, "RPBE": 290.31, "PBEsol": 290.43}, "shifts": [{"from": "free CH4's C bonded to 4 H", "eV": {"r²SCAN": -0.48, "HSE06": -0.46, "RPBE": -0.53, "PBEsol": -0.41}, "initial-state_part_in_r²SCAN_eV": 0.58, "final-state_part_in_r²SCAN_eV": -1.06}], "in_r²SCAN": {"bader_charge_without_and_with_the_hole_e": [0.09, -1.07]}}, {"line": "C 1s", "atom": "C5", "which_is": "C bonded to 2 H, N and C", "atoms_like_it_with_itself": 1, "bond_lengths_ang": {"H": [1.09, 1.1], "N": [1.48], "C": [1.53]}, "binding_energy_eV": {"r²SCAN": 291.39, "HSE06": 291.44, "RPBE": 291.32, "PBEsol": 291.43}, "shifts": [{"from": "free CH4's C bonded to 4 H", "eV": {"r²SCAN": 0.55, "HSE06": 0.6, "RPBE": 0.48, "PBEsol": 0.59}, "initial-state_part_in_r²SCAN_eV": 1.61, "final-state_part_in_r²SCAN_eV": -1.06}], "in_r²SCAN": {"bader_charge_without_and_with_the_hole_e": [0.32, -0.76]}}, {"line": "N 1s", "atom": "N6", "which_is": "N bonded to 3 C and In", "atoms_like_it_with_itself": 1, "bond_lengths_ang": {"C": [1.46, 1.47, 1.48], "In": [2.41]}, "binding_energy_eV": {"r²SCAN": 405.47, "HSE06": 405.54, "RPBE": 405.43, "PBEsol": 405.63}, "shifts": [{"from": "free NH3's N bonded to 3 H", "eV": {"r²SCAN": -0.05, "HSE06": 0.02, "RPBE": -0.09, "PBEsol": 0.11}, "initial-state_part_in_r²SCAN_eV": 1.8, "final-state_part_in_r²SCAN_eV": -1.85}], "in_r²SCAN": {"bader_charge_without_and_with_the_hole_e": [-1.15, -1.15]}}, {"line": "C 1s", "atom": "C7", "which_is": "C bonded to 3 H and N", "atoms_like_it_with_itself": 2, "bond_lengths_ang": {"H": [1.09, 1.09, 1.1], "N": [1.47]}, "binding_energy_eV": {"r²SCAN": 291.64, "HSE06": 291.66, "RPBE": 291.56, "PBEsol": 291.62}, "shifts": [{"from": "free CH4's C bonded to 4 H", "eV": {"r²SCAN": 0.8, "HSE06": 0.81, "RPBE": 0.72, "PBEsol": 0.78}, "initial-state_part_in_r²SCAN_eV": 1.59, "final-state_part_in_r²SCAN_eV": -0.79}], "in_r²SCAN": {"bader_charge_without_and_with_the_hole_e": [0.35, -0.79]}}], "agreement_of_the_functionals": {"shifts_whose_sign_they_agree_on": 6, "shifts_whose_sign_they_disagree_on": 0, "other_shifts_within_0.1_eV_of_zero_in_one_or_more": 1, "their_mean_span": "0.13 eV, or 12% of the shifts' mean size"}, "structure": {"about": "In Å. The atoms with lines are numbered.", "atoms": ["In1 0.00 0.00 0.00", "C2 -0.37 -0.11 2.15", "C3 0.14 -1.87 -1.15", "C4 1.60 -2.01 -1.59", "C5 2.57 -1.62 -0.48", "N6 2.40 -0.21 -0.05", "C7 2.97 0.72 -1.03", "H -1.44 -0.03 2.35", "H 0.13 0.70 2.68", "H -0.03 -1.06 2.57", "C -0.29 1.91 -1.01", "H -1.35 2.17 -1.04", "H 0.22 2.72 -0.47", "H 0.09 1.90 -2.03", "C 3.02 0.01 1.26", "H -0.13 -2.71 -0.50", "H -0.53 -1.90 -2.01", "H 1.86 -3.03 -1.89", "H 1.79 -1.39 -2.47", "H 2.38 -2.24 0.40", "H 3.62 -1.78 -0.78", "H 2.78 1.74 -0.71", "H 2.49 0.58 -2.00", "H 4.05 0.56 -1.14", "H 2.87 1.05 1.56", "H 4.10 -0.19 1.22", "H 2.56 -0.64 2.00"]}, "run_times": ["the ground state of a molecule in VASP, in PBEsol and then RPBE and then r²SCAN and then HSE06 (27 atoms): 246 s on 16 vCPUs (AMD EPYC).", "a core hole of a molecule in VASP, in PBEsol and then RPBE and then r²SCAN and then HSE06, 7 runs (27 atoms): 187 to 312 s each on 16 vCPUs (AMD EPYC, Intel Xeon)."]}